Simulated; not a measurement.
{"formula": "Mn3Co2", "space_group": "R-3m", "property": "magnetic moments under pressure", "method": {"name": "r²SCAN, from cells of slightly less and more volume with the shape and atoms relaxed, at 0 K", "program": "dft", "known_error": "In our tests of r²SCAN on three strongly magnetic metals, the net moment's fall with pressure was within 12% of the measured one in two of them, but three times too small in YFe₂, and in 29 crystals whose d ln m/d ln V was 1 or more, another meta-GGA found no magnetic order in half, and typically differed by a factor of two in the rest."}, "notes": ["r²SCAN can give V, Cr or Mn moments that are too large, or that the real metal lacks, and may then make it far too soft. In one test, on ten metals in which a third or more of the atoms were of those elements and had at least 1 μB, three bulk moduli were 24 to 43% below the measured ones, and the rest within 18%.", "The remaining notes are on the crystal's structure and ground state.", "r²SCAN puts the magnetic metals Cr, Fe and Co too low in energy beside many of their compounds, so one that has been made can seem unstable, most of all where that element is among its competing phases.", "r²SCAN can give a metal moments that are too large, or that the real one lacks, and can choose the wrong order.", "r²SCAN's large moments on Mn made several metals' volumes over 5% too large in our tests."], "caution": "The crystal's structure or ground state is in some doubt; see the notes after the results.", "values": {"log_moment_slope_with_log_volume": 0.73, "hydrostatic_bulk_modulus_GPa": 123}, "structure": {"cell": {"a": 4.126, "c": 12.548}, "sites": [["Mn", "3a", 0, 0, 0], ["Mn", "6c", 0, 0, 0.2037], ["Co", "6c", 0, 0, 0.4003]], "relaxed_in": "r²SCAN", "starting_structure": "a calculated one from the Alexandria database"}, "ground_state": {"method": "r²SCAN", "program": "dft", "energy_above_hull_meV_per_atom": 85, "magnetic_order": "antiferromagnetic"}, "notes_on_the_results": {"notes": ["With 2% less and more volume (steps of 0.02 in ln V), and the shape and atoms relaxed, in the same magnetic order, the pressure changes by +2.57 and −2.33 GPa, which is a bulk modulus of 123 GPa. Each 1% of volume changes a by 0.34% and c by 0.32%.", "The integral of the spin density's size, which is 2.83 μB per atom, changes by −1.48% when squeezed and by +1.44% when stretched, so d ln m/d ln V is 0.73.", "The remaining notes are on the crystal's structure and ground state.", "The crystal's relaxation moved far from the starting structure.", "The crystal's relaxation began in space group C2/m with 5 atoms in the primitive cell, and ended within 0.03 Å of the higher symmetry of space group R-3m.", "Against the structure on which the magnetic orders were first compared, the lowest one's relaxation strains the crystal by up to 2.6% and shifts atoms by up to 0.15 Å."]}, "run_times": {"this_property": ["r²SCAN relaxation in a fixed cell, 9 runs (10 atoms, 720 k-points, spin-polarised): from 22 s (2 steps) to 46 s (3 steps) on 16 vCPUs (Intel Xeon), summing to 4.7 min."]}}